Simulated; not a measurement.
{"formula": "Ni2CuZn", "space_group": "P4/mmm", "property": "optical response and colour of a metal", "method": {"name": "r²SCAN", "program": "dft", "known_error": "In our tests on 21 metals, its reflectance near 633 nm missed the measured one by 4 percentage points in the median, but by 19 to 28 in copper, TiN and AuAl₂, and in an earlier test by 38 in VN."}, "notes": ["The spectrum is that of independent particles, without local fields or spin–orbit coupling. The free electrons' damping isn't calculated, but taken as 0.1 eV. The transitions between bands are smeared by 0.1 eV, and their lifetimes, which would smooth peaks and dips, are left out.", "A reflectance is a flat surface's at normal incidence, and the colour is that of its mirror reflection in daylight. They and ε are means over polarisations. The film is free-standing and has that mean ε, and the sunlight is AM1.5G. The sphere is far smaller than the wavelength, and a value for a range is a mean over photon energy.", "r²SCAN puts the filled d bands of Cu too high, so any transitions from them begin too low, in a true metal by some tenths of an eV.", "The lowest plasmon is taken as the first energy at which ε₁ rises through zero with an ε₂ under 2, or under 5 if that zero is sharp. The strongest peak of energy loss can lie far higher. Over 8 eV ε₁ often grazes zero, so the plasmon can be many eV wide, and another zero could have counted. Its energy hasn't been tested against measurement."], "caution": "The crystal's structure or ground state is in some doubt; see the notes after the results.", "structure": {"cell": {"a": 3.622, "c": 3.418}, "sites": [["Ni", "2e", 0, 0.5, 0.5], ["Cu", "1a", 0, 0, 0], ["Zn", "1c", 0.5, 0.5, 0]], "relaxed_in": "r²SCAN", "starting_structure": "a calculated one from the Alexandria database"}, "values": {"unscreened_plasma_energy_of_free_electrons_eV": 5.7, "least_unscreened_plasma_energy_over_polarisations_eV": 5.5, "polarisation_of_plasmon_and_onset": "none, as they are those of the mean ε", "lowest_plasmon_eV": 10.92, "interband_onset_eV": null, "reflectance_percent": {"450 nm": 55, "550 nm": 58, "633 nm": 61, "650 nm": 61}, "permittivity_at_633_nm": {"ε1": -6.4, "ε2": 19}, "interband_ε2": {"0.5 eV": 43, "0.75 eV": 33, "1 eV": 28, "1.25 eV": 24, "1.5 eV": 24, "2 eV": 18, "3 eV": 11, "5 eV": 6.0}, "plasmonic_quality_−ε1/ε2_at_633_nm": 0.34, "colour_CIELAB": {"L*": 81, "a*": 1, "b*": 3, "C*": 3}, "sunlight_absorbed_by_an_opaque_piece_percent": 36, "daylight_through_a_10_nm_film_percent": 26, "width_of_hyperbolic_range_eV": 0.0, "absorption_of_a_small_sphere_in_water_um2_per_um3": {"400 to 700 nm": 18, "700 to 1350 nm": 5.2}, "mean_interband_ε2_from_800_to_2500_nm": 29}, "ground_state": {"method": "r²SCAN", "program": "dft", "energy_above_hull_meV_per_atom": 30, "magnetic_order": "none"}, "notes_on_the_results": {"notes": ["The free electrons' plasma energy is 5.70 eV (5.5 across c and 6.1 along c). With the transitions between bands, the lowest plasmon lies at 10.92 eV, where the mean ε₁ rises through zero and ε₂, with the free electrons' part, is 1.9.", "The mean ε₂ of the transitions between bands is already over 1 at 0.3 eV, the lowest energy that is looked at, so no onset is given. A clear window, in which it stays under 1 just above the plasmon, is looked for only where the plasmon lies under 5 eV.", "At 633 nm, depending on the polarisation, it reflects 58% across c and 65% along c, a contrast of 7 points.", "The absorption of a small sphere of it in water has no strong, clear peak between 0.5 and 5 eV, but rises to 85 μm² per μm³ by 5 eV. The sphere's plasmon needs ε₁ near −3.5 and a small ε₂.", "From 4.16 eV to 4.46 eV, ε₁ is negative for one polarisation and positive for another. But to count as hyperbolic it has to be larger in size than ε₂ in both, and no such range is 0.05 eV wide. Within that stretch it comes nearest at 4.36 eV, where ε is −1.7 + 7.7i across c and 0.24 + 8.5i along c.", "The remaining notes are on the crystal's structure and ground state.", "Another structure of this formula, one from the Materials Project in space group Fm-3m, lies 8 meV per atom below the crystal."]}, "run_times": {"this_property": ["r²SCAN single point with independent-particle optics (4 atoms, 1,296 k-points, 648-point k-mesh for the optics, 62 bands, k·p interpolation between the k-points): 77 s on 4 vCPUs (Intel Xeon)."]}}